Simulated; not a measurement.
{"formula": "La8Au2Zn", "space_group": "C2/m", "property": "Mössbauer parameters", "of": {"nucleus": "197Au"}, "method": {"name": "r²SCAN", "program": "dft", "known_error": "Those of linear gold(I) were 11 to 38% too small, and those of square-planar gold(III) up to 1.9 mm/s off, most of all where the measured one is near zero."}, "notes": ["Spin–orbit coupling is left out, which can move the gradients at and beside Au. In our tests it moved some heavy elements' by next to nothing, and Bi's in Bi₂Se₃ by over half.", "The line was fitted to shifts from −1.47 to +2.45 mm/s, so one outside that range may be further off."], "structure": {"cell": {"a": 19.215, "b": 5.275, "c": 7.184, "beta": 109.48}, "sites": [["La", "4i", 0.0868, 0, 0.4719], ["La", "4i", 0.171, 0, 0.0046], ["La", "4i", 0.3024, 0, 0.6587], ["La", "4i", 0.4801, 0, 0.222], ["Au", "4i", 0.3288, 0, 0.2625], ["Zn", "2a", 0, 0, 0]], "relaxed_in": "r²SCAN", "starting_structure": "a calculated one from the Alexandria database"}, "values": {"sites": {"Au": {"isomer_shift_mm_per_s": null, "quadrupole_splitting_mm_per_s": 2.28, "Vzz_1e21_V_per_m2": 20.9, "asymmetry": 0.41, "Vzz_axis": "at 14° to its shortest bond (to La)"}}}, "ground_state": {"method": "r²SCAN", "program": "dft", "energy_above_hull_meV_per_atom": null, "magnetic_order": "none"}, "notes_on_the_results": {"notes": ["The parameters are for atoms at rest. Velocities are for the γ ray of 77.3 keV. The splitting has the sign of eQVzz, for the ground level's tabulated quadrupole moment Q of +547 mb (Stone, IAEA, INDC(NDS)-0833, 2021).", "At Au the isomer shift comes out as +6.70 mm/s.", "By Löwdin's projections in the DFT code, Au's d orbitals hold 9.49 electrons, and dxy + dx²−y² − (dxz + dyz)/2 − dz² is +0.02, with z along the axis of Vzz. These counts move charge from anions to cations, so they compare only between sites with like neighbours, and to about 0.03 electron. A positive imbalance makes Vzz more positive, but uneven p orbitals, which aren't counted, often outweigh it.", "The isomer shift is against a source in Pt, from the density at the nucleus by a straight line that is fitted to the measured shifts of 12 sites. It misses those by nearly a fifth of their range, so the shift isn't given as a value.", "The remaining notes are on the crystal's structure and ground state.", "We don't give the energy above the hull, which is in doubt."]}, "run_times": {"this_property": ["r²SCAN single point with electric field gradients (11 atoms, 576 k-points): 3.1 min on 4 vCPUs (Intel Xeon).", "r²SCAN single point with electric field gradients on a coarser k-mesh as a check (11 atoms, 288 k-points): 98 s on 4 vCPUs (Intel Xeon).", "r²SCAN single point (11 atoms, 288 k-points): 28 s on 16 vCPUs (AMD EPYC).", "Together these used 26 vCPU-minutes."]}}